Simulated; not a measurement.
{"formula": "Ta2Ni2Pt", "space_group": "P4/mbm", "property": "relaxed structure and formation energy", "method": {"name": "r²SCAN", "program": "dft", "known_error": "On alloys and other crystals with few anions or none in our tests, it missed measured formation enthalpies by 0.05 eV per atom and volumes by 1.5% on average. Its competing phases and elements may have used any of our builds. Put on one zero, their energies agreed within 0.13 meV per atom in nine of ten, but about one magnetic run in fifty ended in another state."}, "notes": ["A learned potential took the relaxation's first steps, and DFT finished it. No distortion of lower symmetry was looked for, except any that an order of spins or orbitals brings, so the crystal may be unstable against one.", "The values with spin–orbit coupling rest on a further run, with no atom moved. All the others leave it out.", "The hull is built from a list of measured and predicted phases of these elements, in the same method. Most of those were relaxed by a learned potential and then loosely by DFT, which in a few left the potential's cell as it was.", "In our tests the cohesive energies of 22 transition metals missed by 0.4 eV per atom on average, and a compound carries its elements' errors in proportion.", "The states at the Fermi level are averaged over about 0.1 eV.", "The formation energy is relative to bcc Ta, ferromagnetic fcc Ni and fcc Pt.", "Our list of phases has no other structure of this formula, so none was compared."], "structure": {"cell": {"a": 6.627, "c": 3.246}, "sites": [["Ta", "4g", 0.1738, 0.6738, 0], ["Ni", "4h", 0.3737, 0.8737, 0.5], ["Pt", "2b", 0, 0, 0.5]], "relaxed_in": "r²SCAN", "before_relaxation": {"source": "a calculated one from the Alexandria database", "space_group": "P4/mbm", "cell": {"a": 6.686, "c": 3.27}, "sites": [["Ta", "4g", 0.1736, 0.6736, 0], ["Ni", "4h", 0.3738, 0.8738, 0.5], ["Pt", "2b", 0, 0, 0.5]]}}, "values": {"formation_energy_eV_per_atom": -0.452, "energy_above_hull_meV_per_atom": 23, "cohesive_energy_eV_per_atom": 6.63, "band_gap_eV": 0.0, "states_at_fermi_level_per_eV_per_atom": 0.58, "unenhanced_sommerfeld_coefficient_mJ_per_K2_per_mol_of_atoms": 1.38, "density_g_per_cm3": 15.71, "volume_Å3_per_atom": 14.25, "magnetic_order": "none", "formation_energy_with_spin_orbit_eV_per_atom": -0.457, "band_gap_with_spin_orbit_eV": 0.0, "states_at_fermi_level_with_spin_orbit_per_eV_per_atom": 0.58, "dimensions_of_bonding": 3, "is_polar": false, "nearest_neighbours_Å": {"Ni–Ni": 2.37, "Ta–Ni": 2.48, "Ni–Pt": 2.61}, "neighbours": {"Ta": "6 Ni (2 at 2.48 and 4 at 2.59 Å), 4 Pt at 2.94 Å and 3 Ta (2 at 3.25 and 1 at 3.26 Å)", "Ni": "1 Ni at 2.37 Å, 6 Ta (2 at 2.48 and 4 at 2.59 Å) and 2 Pt at 2.61 Å", "Pt": "4 Ni at 2.61 Å, 8 Ta at 2.94 Å and 2 Pt at 3.25 Å"}, "lowest_mixture_of_other_formulas": [{"formula": "TaNi2Pt", "space_group": "Pmn2_1", "share_of_atoms": 0.5, "formation_energy_eV_per_atom": -0.537, "structure_is_from": "our own calculations"}, {"formula": "Ta3Pt", "space_group": "Pm-3n", "share_of_atoms": 0.3, "formation_energy_eV_per_atom": -0.46, "structure_is_by_analogy": true}, {"formula": "TaNi3", "space_group": "I4/mmm", "share_of_atoms": 0.2, "formation_energy_eV_per_atom": -0.341, "structure_is_from": "the Materials Project"}], "energy_above_that_mixture_meV_per_atom": 23}, "notes_on_the_results": {"notes": ["No lower state came from starting with parallel or opposed spins."]}, "run_times": {"relaxation_and_ground_state": ["The learned potential PET-OMat, first guess at the structure, which DFT may not use (10 atoms): 9 s on 4 vCPUs (AMD EPYC).", "r²SCAN single point, 10 runs: from 10 s (10 atoms, 216 k-points, light settings) to 35 s (20 atoms, 108 k-points, spin-polarised, light settings) on 4 vCPUs (AMD EPYC), summing to 3.2 min.", "r²SCAN single point (20 atoms, 108 k-points, spin-polarised, light settings): 18 s on 16 vCPUs (AMD EPYC).", "r²SCAN relaxation (10 atoms, 252 k-points, 5 steps): 15 s on 4 vCPUs (AMD EPYC).", "r²SCAN single point with band energies (10 atoms, 300 k-points, bands at 168 k-points): 11 s on 16 vCPUs (AMD EPYC).", "r²SCAN single point with density of states (10 atoms, 225 k-points, 1,800-point k-mesh for the density of states): 10 s on 16 vCPUs (AMD EPYC).", "r²SCAN+SOC single point with density of states (10 atoms, 225 k-points, 1,800-point k-mesh for the density of states): 32 s on 16 vCPUs (AMD EPYC).", "Together these used 33 vCPU-minutes."]}}